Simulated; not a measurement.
{"material": "amorphous Zr₀.₇P₀.₃O₁.₃₁N₀.₅₆ on monolayer WSe₂", "family": "amorphous insulators on monolayer channels", "design": {"channel": "WSe2", "host": "Zr", "guest": "P", "share": 0.3, "nitrogen": 0.3}, "what": "one cell of amorphous Zr₀.₇P₀.₃O₁.₃₁N₀.₅₆", "formula": "Zr26N21O48P11", "method": "Quenched from the melt with the learned potential PET-MAD, which also gave the vibrations, and relaxed with its cell in r²SCAN (our DFT code). The gap with vibrations is from one snapshot, so its difference from the gap at rest is noisy. A gap is at Γ. It passes over one filled level for every 20 anions, and up to as many empty ones that are spread over fewer than ten atoms. The optical permittivity is from r²SCAN in VASP.", "check_against_measurements": {"summary": "This method failed its check, against 20 barriers for holes by photoemission on MoS₂ and WS₂ of one or more layers. A change of insulator was 1.31 eV off (root mean square), where 0.5 was allowed and predicting no change gives 1.28. The values were 1.0 eV off, and the worst, one each of TiO₂ and ZnO, 2.5 eV. Three changes of channel on silica were 0.95 eV off, against 0.57. Six conduction edges by internal photoemission were from 0.4 eV too low to 1.4 eV too high. These figures are from before hydrogen was tethered to the anions in the melt. The channel's gap, which the barrier for electrons subtracts, is unchecked, as are the density, the permittivity and the bonds.", "properties": {}}, "caveats": ["By our own rule, a cell is partly crystallised if its cations' strongest Bragg peak is over half a perfect crystal's. Glassy ones have 0.15 to 0.4 of it, and some lie between.", "The hybrid's gaps of these glasses can miss those of real films by about 2 eV either way. Silica's is 9.9 eV against a measured 8.9 (Afanas'ev and Stesmans, 2000)."], "quench_ps": 14.1, "partly_crystallised": false, "density_g_cm3": 4.698, "optical_permittivity_zz": 4.794, "gap_ev": {"r2scan": 3.349, "hse06": 4.259, "dielectric_dependent_pbe0": 4.664, "dielectric_dependent_pbe0_with_vibrations": 4.651}, "cations": {"P": {"anions_around": 4.0, "median_bond_angstrom": 1.582}, "Zr": {"anions_around": 6.615, "median_bond_angstrom": 2.19}}, "largest_force_left_ev_angstrom": 0.012, "structure_from_learned_potential": {"lattice_angstrom": [[11.072, 0.0, 0.0], [0.0, 11.072, 0.0], [0.0, 0.0, 11.072]], "sites_fractional": [["O", 0.9291, 0.359, 0.4978], ["P", 0.9068, 0.704, 0.0303], ["Zr", 0.6761, 0.1245, 0.2882], ["Zr", 0.3009, 0.8233, 0.2163], ["P", 0.4587, 0.487, 0.7735], ["P", 0.4516, 0.1585, 0.4201], ["O", 0.157, 0.0695, 0.5835], ["O", 0.3856, 0.5668, 0.6861], ["O", 0.2761, 0.9587, 0.8537], ["N", 0.0985, 0.5065, 0.2919], ["O", 0.5285, 0.2454, 0.4997], ["O", 0.1315, 0.7389, 0.2446], ["O", 0.7126, 0.7297, 0.2319], ["Zr", 0.9481, 0.1349, 0.4843], ["N", 0.0118, 0.3164, 0.1136], ["Zr", 0.8501, 0.279, 0.0268], ["P", 0.5033, 0.3085, 0.2163], ["Zr", 0.4563, 0.5975, 0.3313], ["P", 0.3311, 0.8506, 0.7843], ["Zr", 0.0469, 0.4032, 0.6442], ["O", 0.4961, 0.7122, 0.5131], ["O", 0.6945, 0.8512, 0.4602], ["O", 0.5986, 0.8335, 0.063], ["N", 0.0442, 0.6811, 0.9867], ["N", 0.9123, 0.9552, 0.561], ["P", 0.5859, 0.7448, 0.1732], ["Zr", 0.7793, 0.985, 0.0559], ["N", 0.6459, 0.2709, 0.8855], ["O", 0.1443, 0.2006, 0.9545], ["Zr", 0.6924, 0.6613, 0.5076], ["N", 0.4757, 0.1797, 0.2762], ["O", 0.9971, 0.9978, 0.3457], ["O", 0.5927, 0.032, 0.6757], ["O", 0.8957, 0.6183, 0.1425], ["O", 0.8752, 0.2892, 0.8421], ["Zr", 0.8256, 0.8961, 0.7345], ["N", 0.63, 0.5411, 0.3817], ["Zr", 0.7335, 0.3659, 0.4697], ["Zr", 0.0781, 0.903, 0.6326], ["N", 0.821, 0.6743, 0.9141], ["O", 0.8884, 0.8362, 0.0757], ["O", 0.9214, 0.0785, 0.9918], ["N", 0.1268, 0.4783, 0.8063], ["Zr", 0.7339, 0.5346, 0.2], ["Zr", 0.9924, 0.6289, 0.8111], ["O", 0.0722, 0.2102, 0.3717], ["N", 0.4819, 0.7776, 0.2671], ["O", 0.5981, 0.0904, 0.0499], ["N", 0.3665, 0.419, 0.8633], ["Zr", 0.1422, 0.59, 0.1294], ["O", 0.9649, 0.2052, 0.6648], ["O", 0.9577, 0.7614, 0.6945], ["O", 0.8305, 0.4276, 0.3119], ["N", 0.7354, 0.2774, 0.66], ["O", 0.1301, 0.9809, 0.1227], ["O", 0.0214, 0.9475, 0.8042], ["O", 0.2946, 0.6194, 0.4185], ["Zr", 0.4226, 0.5017, 0.0488], ["O", 0.7494, 0.9636, 0.2445], ["Zr", 0.6343, 0.7359, 0.8628], ["Zr", 0.4652, 0.9688, 0.9646], ["O", 0.187, 0.292, 0.5949], ["O", 0.1583, 0.7858, 0.5181], ["O", 0.5268, 0.3916, 0.6968], ["Zr", 0.5375, 0.1975, 0.7199], ["N", 0.5613, 0.6047, 0.1276], ["O", 0.0967, 0.5534, 0.5651], ["N", 0.4519, 0.8131, 0.8519], ["O", 0.3234, 0.6199, 0.1705], ["O", 0.8936, 0.7041, 0.4217], ["O", 0.8989, 0.4887, 0.7401], ["P", 0.2549, 0.1725, 0.5737], ["Zr", 0.316, 0.695, 0.5779], ["Zr", 0.0922, 0.0241, 0.9551], ["Zr", 0.0784, 0.6491, 0.4076], ["O", 0.3557, 0.1599, 0.666], ["N", 0.6782, 0.7785, 0.688], ["O", 0.4232, 0.4203, 0.2449], ["O", 0.7215, 0.911, 0.8948], ["N", 0.4962, 0.3085, 0.0714], ["N", 0.7825, 0.1771, 0.4203], ["O", 0.275, 0.5994, 0.9542], ["O", 0.2167, 0.2198, 0.1692], ["N", 0.564, 0.5515, 0.8511], ["Zr", 0.721, 0.4302, 0.7833], ["P", 0.2335, 0.4744, 0.8972], ["P", 0.1472, 0.2843, 0.0684], ["Zr", 0.5537, 0.899, 0.57], ["N", 0.2129, 0.4125, 0.0345], ["O", 0.5162, 0.0315, 0.4327], ["O", 0.7187, 0.509, 0.6033], ["O", 0.6347, 0.3309, 0.2623], ["N", 0.3091, 0.1634, 0.4387], ["O", 0.7628, 0.43, 0.05], ["Zr", 0.9981, 0.3631, 0.3036], ["P", 0.8411, 0.2079, 0.7312], ["N", 0.4548, 0.1421, 0.8883], ["O", 0.2268, 0.7616, 0.752], ["P", 0.5509, 0.21, 0.9731], ["O", 0.7807, 0.1677, 0.1464], ["Zr", 0.1618, 0.0704, 0.281], ["Zr", 0.8566, 0.8792, 0.3795], ["O", 0.3702, 0.8779, 0.6453], ["O", 0.2661, 0.9394, 0.3402], ["O", 0.8091, 0.0817, 0.7671], ["O", 0.3595, 0.9376, 0.0943]]}, "structure_after_r2scan": {"lattice_angstrom": [[10.665, -0.12, -0.208], [-0.12, 11.012, -0.1], [-0.208, -0.1, 11.365]], "sites_fractional": [["O", 0.9347, 0.3462, 0.5073], ["P", 0.9063, 0.6834, 0.0169], ["Zr", 0.6961, 0.1442, 0.273], ["Zr", 0.2779, 0.8246, 0.2004], ["P", 0.4579, 0.4689, 0.7644], ["P", 0.456, 0.163, 0.4107], ["O", 0.1621, 0.0684, 0.5812], ["O", 0.3818, 0.5466, 0.6766], ["O", 0.2739, 0.9498, 0.852], ["N", 0.0813, 0.4953, 0.2981], ["O", 0.5388, 0.26, 0.4798], ["O", 0.1113, 0.7283, 0.2439], ["O", 0.7177, 0.7465, 0.2409], ["Zr", 0.9515, 0.1424, 0.4978], ["N", 0.012, 0.3588, 0.0935], ["Zr", 0.8336, 0.2814, 0.0282], ["P", 0.4973, 0.3084, 0.2123], ["Zr", 0.4405, 0.607, 0.3279], ["P", 0.3218, 0.8363, 0.7873], ["Zr", 0.0641, 0.4064, 0.6375], ["O", 0.4812, 0.7124, 0.508], ["O", 0.6828, 0.8541, 0.4593], ["O", 0.6003, 0.8465, 0.0757], ["N", 0.0494, 0.6652, 0.9839], ["N", 0.9031, 0.9651, 0.5673], ["P", 0.5841, 0.7547, 0.1798], ["Zr", 0.7823, 0.963, 0.0509], ["N", 0.6571, 0.291, 0.8935], ["O", 0.137, 0.2016, 0.9564], ["Zr", 0.6896, 0.6625, 0.5107], ["N", 0.4733, 0.177, 0.2688], ["O", 0.9976, 0.9937, 0.3586], ["O", 0.6215, 0.0182, 0.6668], ["O", 0.8943, 0.6131, 0.1348], ["O", 0.8908, 0.3106, 0.8507], ["Zr", 0.8038, 0.9189, 0.7207], ["N", 0.6173, 0.5511, 0.3809], ["Zr", 0.7243, 0.3599, 0.4788], ["Zr", 0.0702, 0.9018, 0.6383], ["N", 0.8171, 0.6476, 0.9025], ["O", 0.8883, 0.8202, 0.0535], ["O", 0.9185, 0.0809, 0.0131], ["N", 0.1308, 0.4778, 0.8037], ["Zr", 0.7327, 0.5405, 0.2198], ["Zr", 0.0075, 0.6353, 0.8022], ["O", 0.0687, 0.2111, 0.3755], ["N", 0.472, 0.7847, 0.2623], ["O", 0.6542, 0.1337, 0.0614], ["N", 0.371, 0.401, 0.8567], ["Zr", 0.1166, 0.5584, 0.1342], ["O", 0.9802, 0.2073, 0.6814], ["O", 0.9412, 0.771, 0.6982], ["O", 0.8275, 0.4416, 0.3428], ["N", 0.7448, 0.2771, 0.668], ["O", 0.1314, 0.9696, 0.1285], ["O", 0.0143, 0.9566, 0.8103], ["O", 0.2773, 0.6236, 0.4107], ["Zr", 0.4243, 0.5023, 0.0515], ["O", 0.7617, 0.9779, 0.2324], ["Zr", 0.6319, 0.7257, 0.8444], ["Zr", 0.4707, 0.9526, 0.9634], ["O", 0.2089, 0.2903, 0.6036], ["O", 0.1452, 0.7882, 0.5217], ["O", 0.5271, 0.3708, 0.6941], ["Zr", 0.5642, 0.1853, 0.7295], ["N", 0.5641, 0.6148, 0.1293], ["O", 0.1208, 0.5607, 0.567], ["N", 0.4442, 0.797, 0.8581], ["O", 0.3078, 0.6155, 0.1664], ["O", 0.8797, 0.706, 0.4233], ["O", 0.9107, 0.4992, 0.7183], ["P", 0.2677, 0.1685, 0.5716], ["Zr", 0.2953, 0.676, 0.5782], ["Zr", 0.0893, 0.0234, 0.962], ["Zr", 0.0695, 0.6475, 0.3972], ["O", 0.3816, 0.1425, 0.653], ["N", 0.6651, 0.776, 0.6802], ["O", 0.4155, 0.4197, 0.2376], ["O", 0.7027, 0.9087, 0.892], ["N", 0.492, 0.3071, 0.0701], ["N", 0.7782, 0.1723, 0.4276], ["O", 0.3012, 0.595, 0.9388], ["O", 0.1919, 0.2251, 0.1706], ["N", 0.5702, 0.5443, 0.8333], ["Zr", 0.7328, 0.4438, 0.776], ["P", 0.2445, 0.47, 0.8914], ["P", 0.1413, 0.294, 0.0627], ["Zr", 0.535, 0.8979, 0.5553], ["N", 0.2261, 0.4134, 0.028], ["O", 0.5106, 0.0362, 0.436], ["O", 0.7107, 0.5062, 0.5999], ["O", 0.6333, 0.3383, 0.2618], ["N", 0.3093, 0.1673, 0.4354], ["O", 0.7542, 0.4241, 0.084], ["Zr", 0.9758, 0.3428, 0.2929], ["P", 0.857, 0.2199, 0.7468], ["N", 0.485, 0.1269, 0.8934], ["O", 0.2072, 0.7485, 0.7556], ["P", 0.5654, 0.2204, 0.9763], ["O", 0.8456, 0.2202, 0.1989], ["Zr", 0.1578, 0.0705, 0.2876], ["Zr", 0.8433, 0.8813, 0.3768], ["O", 0.3612, 0.8607, 0.6551], ["O", 0.2642, 0.9343, 0.3326], ["O", 0.8118, 0.0993, 0.7938], ["O", 0.3605, 0.9365, 0.0865]]}, "run_times": ["r²SCAN and HSE06 on the channel in our DFT code, 2 runs (3 to 12 atoms): 24 to 45 s each on 16 vCPUs (AMD EPYC, Intel Xeon).", "melt, quench and vibrations of the glass with PET-MAD, 6 runs (106 atoms): 2,125 to 3,042 s each on 4 vCPUs (AMD EPYC).", "r²SCAN relaxation of the glass in our DFT code, 6 runs (106 atoms): 198 to 1,381 s each on 16 vCPUs (AMD EPYC, Intel Xeon).", "levels of the glass in our DFT code, once with HSE06 and twice with dielectric-dependent PBE0, 6 runs (106 atoms): 187 to 373 s each on 16 vCPUs (AMD EPYC).", "melt and quench of the film with PET-MAD, 16 runs (135 atoms): 894 to 3,313 s each on 4 vCPUs (AMD EPYC, Intel Xeon).", "relaxation of the sheet on the film with PET-MAD and D3, 16 runs (171 atoms): 545 to 846 s each on 4 vCPUs (AMD EPYC).", "r²SCAN+rVV10 relaxation of the stack in our DFT code, 16 runs (171 atoms): 83 to 213 s each on 16 vCPUs (AMD EPYC, Intel Xeon)."]}